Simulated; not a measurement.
{"formula": "La2BiSe", "space_group": "R-3m", "property": "optical response and colour of a metal", "method": {"name": "r²SCAN+rVV10", "program": "dft", "known_error": "In our tests on 21 metals, its reflectance near 633 nm missed the measured one by 4 percentage points in the median, but by 19 to 28 in copper, TiN and AuAl₂, and in an earlier test by 38 in VN."}, "notes": ["The spectrum is that of independent particles, without local fields or spin–orbit coupling. The free electrons' damping isn't calculated, but taken as 0.1 eV. The transitions between bands are smeared by 0.1 eV, and their lifetimes, which would smooth peaks and dips, are left out.", "A reflectance is a flat surface's at normal incidence, and the colour is that of its mirror reflection in daylight. They and ε are means over polarisations. The film is free-standing and has that mean ε, and the sunlight is AM1.5G. The sphere is far smaller than the wavelength, and a value for a range is a mean over photon energy.", "r²SCAN+rVV10 misplaces the f levels of La, so the transitions from or to them are unreliable.", "The lowest plasmon is taken as the first energy at which ε₁ rises through zero with an ε₂ under 2, or under 5 if that zero is sharp. The strongest peak of energy loss can lie far higher."], "structure": {"cell": {"a": 4.505, "c": 21.919}, "sites": [["La", "6c", 0, 0, 0.2446], ["Bi", "3a", 0, 0, 0], ["Se", "3b", 0, 0, 0.5]], "relaxed_in": "r²SCAN+rVV10", "starting_structure": "a calculated one from the Alexandria database"}, "values": {"unscreened_plasma_energy_of_free_electrons_eV": 3.43, "least_unscreened_plasma_energy_over_polarisations_eV": 3.38, "polarisation_of_plasmon_and_onset": "none, as they are those of the mean ε", "lowest_plasmon_eV": 1.17, "interband_onset_eV": null, "width_of_clear_window_above_plasmon_eV": 0.0, "reflectance_percent": {"450 nm": 34, "550 nm": 33, "633 nm": 28, "650 nm": 28}, "permittivity_at_633_nm": {"ε1": 7.3, "ε2": 5.7}, "interband_ε2": {"0.5 eV": 20, "0.75 eV": 7.5, "1 eV": 3.3, "1.25 eV": 2.1, "1.5 eV": 3.8, "2 eV": 5.5, "3 eV": 9.3, "5 eV": 8.3}, "colour_CIELAB": {"L*": 63, "a*": -5, "b*": -3, "C*": 6}, "sunlight_absorbed_by_an_opaque_piece_percent": 64, "daylight_through_a_10_nm_film_percent": 48, "width_of_hyperbolic_range_eV": 0.0, "absorption_of_a_small_sphere_in_water_um2_per_um3": {"400 to 700 nm": 12, "700 to 1350 nm": 12}, "mean_interband_ε2_from_800_to_2500_nm": 5.9}, "ground_state": {"method": "r²SCAN+rVV10", "program": "dft", "energy_above_hull_meV_per_atom": 22, "magnetic_order": "none"}, "notes_on_the_results": {"notes": ["The free electrons' plasma energy is 3.43 eV (3.4 across c and 3.5 along c). With the transitions between bands, the lowest plasmon lies at 1.17 eV, where the mean ε₁ rises through zero and ε₂, with the free electrons' part, is 2.9. With such a loss a zero counts only if its width is under a fifth of its energy, and this one's width is 0.22 eV, which depends on the assumed damping. By axis, the lowest plasmons are: 1.18 eV across c and none under 8 eV (a zero at 1.16 eV is too damped) along c.", "Up to 8 eV, the mean ε₂ of the transitions between bands has local peaks of 24 at 0.4 eV and 9.4 at 3.1 eV. It is already over 1 at 0.3 eV, the lowest energy that is looked at, so no onset is given. It is over 1 at the plasmon, so no clear window, in which it would stay under 1, opens there.", "At 633 nm, depending on the polarisation, it reflects 27% across c and 30% along c, a contrast of 3 points.", "Between 0.5 and 5 eV, a small sphere of it in water absorbs with its most prominent peak at 1.08 eV, where its cross-section for each volume is 31 μm² per μm³ and ε is −2.9 + 3.3i for the polarisation that absorbs most. By 5 eV that cross-section has risen further, to 43. The sphere's plasmon needs ε₁ near −3.5 and a small ε₂.", "From 5.85 eV to 5.94 eV, ε₁ is negative for one polarisation and positive for another. But to count as hyperbolic it has to be larger in size than ε₂ in both, and no such range is 0.05 eV wide. Within that stretch it comes nearest at 5.89 eV, where ε is −0.41 + 9.3i across c and 0.31 + 8.7i along c."]}, "run_times": {"this_property": ["r²SCAN+rVV10 single point with independent-particle optics (4 atoms, 500 k-points, 86 bands, k·p interpolation between the k-points): 40 s on 4 vCPUs (AMD EPYC)."]}}